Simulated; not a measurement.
{"formula": "Si2ON2", "space_group": "Cmc2_1", "property": "a dopant's or impurity's charge states, levels and formation energy", "of": {"defect": "Mo on Si's site"}, "series": ["Guests on Si's site in Si2ON2 (Cmc2_1)", "Mo on Si's site in different crystals"], "results": {"r²SCAN": {"method": {"name": "r²SCAN supercell at one k-point, searched from several starting structures in PBEsol, corrected for its size, and set against HSE06's band edges, with the energies of the states that are stable or nearly so from a larger supercell of 160 atoms", "program": "VASP 6.6.1 for the supercells and the alignment of the band edges, and our DFT code for the host's permittivities, gap in HSE06 and competing phases, with our own scripts for the search, the relaxations and the size correction", "known_error": "As it's run here, against 33 measured levels of 4d and 5d metals on a site (21 in Si or Ge), this method was 0.18 eV off on average, or 14% of the gap (35% at worst), and mostly too high, where guessing mid-gap is 26% off. Any that it didn't find in the gap (5) count as at its edge. That passed our mark. The tests of the method as it's run here weren't blind: the calculation, and our rules for which values count, were refined after results on those cases had been seen, though nothing was fitted to them. Formation energies were checked only for 8 interstitial 3d metals in Si, and were 0.43 eV (16%) from measured ones on average, and mostly too low.", "formation_energies": "They are VASP's, all lowered by 0.07 eV, which is our DFT code's difference from it on single points at a charge of 0, each with its own elements. That is because VASP's PAW files here are lighter."}, "values": {"host_band_gap_in_HSE06_eV": 6.62, "stable_charges": [2, 1, 0, -1, -2, -3, -4], "further_charges_may_be_stable": true, "transition_levels": [{"charges": "+2/+1", "above_valence_band_eV": 1.17, "below_conduction_band_eV": 5.45}, {"charges": "+1/0", "above_valence_band_eV": 2.54, "below_conduction_band_eV": 4.07}, {"charges": "0/-1", "above_valence_band_eV": 4.97, "below_conduction_band_eV": 1.65}, {"charges": "-1/-2", "above_valence_band_eV": 5.4, "below_conduction_band_eV": 1.22}, {"charges": "-2/-3", "above_valence_band_eV": 5.79, "below_conduction_band_eV": 0.82}, {"charges": "-3/-4", "above_valence_band_eV": 5.82, "below_conduction_band_eV": 0.79}], "formation_energy_with_fermi_level_at_valence_band_top_eV": {"+2": -0.62, "+1": 0.55, "0": 3.09, "-1": 8.06, "-2": 13.46, "-3": 19.25, "-4": 25.07}, "formation_energy_with_fermi_level_in_mid_gap_eV": 3.09, "growth_for_these_energies": {"favours_the_defect": "most", "chemical_potentials_from_elements_at_0_K_eV": {"Mo": 0.0, "Si": -1.53}, "in_equilibrium_with": ["solid MoSi₂N₄ from our own calculations", "solid SiO₂ from the Materials Project"]}, "unpaired_electrons": {"+2": 0, "+1": 1, "0": 2, "-1": null, "-2": 2, "-3": 1, "-4": 2}, "capture_of_a_carrier": {"charge_before": 1, "captures": "electron", "zero_phonon_line_eV": 4.07, "relaxation_energy_eV": 0.81, "mean_phonon_energy_meV": 104, "huang_rhys_factor": 7.8, "classical_barrier_to_nonradiative_capture_eV": 3.27, "emission_peak_if_radiative_eV": 3.26, "emission_width_at_300_K_eV": 0.7}}, "bader_charges": {"method": "Bader's partition of r²SCAN's density in our DFT code, on VASP's structures and spins, in units of e. They are usually much smaller than formal charges.", "by_the_cell's_charge": {"+2": {"guest": 2.51, "atom_that_it_replaces": 3.26, "nearest_neighbours": [{"element": "O", "count": 1, "mean_charge": -1.26, "in_the_perfect_crystal": -1.7}, {"element": "N", "count": 3, "mean_charge": -1.83, "in_the_perfect_crystal": -2.41}]}, "+1": {"guest": 2.28, "atom_that_it_replaces": 3.26, "nearest_neighbours": [{"element": "O", "count": 1, "mean_charge": -1.34, "in_the_perfect_crystal": -1.7}, {"element": "N", "count": 3, "mean_charge": -1.96, "in_the_perfect_crystal": -2.41}]}, "0": {"guest": 2.03, "atom_that_it_replaces": 3.26, "nearest_neighbours": [{"element": "O", "count": 1, "mean_charge": -1.41, "in_the_perfect_crystal": -1.7}, {"element": "N", "count": 3, "mean_charge": -2.1, "in_the_perfect_crystal": -2.41}]}, "−1": {"guest": 1.71, "atom_that_it_replaces": 3.26, "nearest_neighbours": [{"element": "O", "count": 1, "mean_charge": -1.51, "in_the_perfect_crystal": -1.7}, {"element": "N", "count": 3, "mean_charge": -2.2, "in_the_perfect_crystal": -2.41}]}, "−2": {"guest": 1.52, "atom_that_it_replaces": 3.26, "nearest_neighbours": [{"element": "O", "count": 1, "mean_charge": -1.36, "in_the_perfect_crystal": -1.7}, {"element": "N", "count": 3, "mean_charge": -2.22, "in_the_perfect_crystal": -2.41}]}, "−3": {"guest": 1.4, "atom_that_it_replaces": 3.26, "nearest_neighbours": [{"element": "O", "count": 1, "mean_charge": -1.02, "in_the_perfect_crystal": -1.7}]}, "−4": {"guest": 1.16, "atom_that_it_replaces": 3.26, "nearest_neighbours": [{"element": "Si", "count": 1, "mean_charge": 1.76, "in_the_perfect_crystal": 3.26}, {"element": "O", "count": 1, "mean_charge": -1.51, "in_the_perfect_crystal": -1.7}, {"element": "N", "count": 3, "mean_charge": -2.29, "in_the_perfect_crystal": -2.41}]}}}, "second_code": {"method": "Our DFT code repeated the stable states in r²SCAN as single points on VASP's structures and spins, with its own PAW files and its own energies of the elements. It then searched each for a lower electronic state, with the spin free and the atoms held. The structures, the band edges, any change in a larger supercell and any hydrogen-like estimate are taken from the first calculation, so those aren't checked.", "levels_above_valence_band": {"(+2/+1)": {"VASP_eV": 1.17, "dft_eV": 1.16, "difference_as_percent_of_the_gap": -0.1}, "(+1/0)": {"VASP_eV": 2.54, "dft_eV": 2.52, "difference_as_percent_of_the_gap": -0.3}, "(0/−1)": {"VASP_eV": 4.97, "dft_eV": 4.93, "difference_as_percent_of_the_gap": -0.6}, "(−1/−2)": {"VASP_eV": 5.4, "dft_eV": 5.44, "difference_as_percent_of_the_gap": 0.7}, "(−2/−3)": {"VASP_eV": 5.79, "dft_eV": 5.81, "difference_as_percent_of_the_gap": 0.2}, "(−3/−4)": {"VASP_eV": 5.82, "dft_eV": 5.74, "difference_as_percent_of_the_gap": -1.2}}, "formation_energy_from_the_elements_in_mid_gap": {"VASP_eV": 4.69, "dft_eV": 4.62, "difference_as_percent": -1.5}, "search_by_charge": {"+2": "It found no state more than 0.05 eV lower.", "+1": "It found no state more than 0.05 eV lower.", "0": "It found no state more than 0.05 eV lower.", "−1": "It found no state more than 0.05 eV lower.", "−2": "It found no state more than 0.05 eV lower.", "−3": "It found no state more than 0.05 eV lower.", "−4": "It found no state more than 0.05 eV lower."}}, "g0w0": {"method": "Our DFT code ran G₀W₀ from r²SCAN, without spin–orbit coupling, on the host's own cell, with a k-mesh of 3×3×3, and on the defect's closed shells, with the supercell's 80 sites and one k-point. A closed shell's quasiparticle gives the level with the atoms held, and our own code corrects that for the cell's size, taking its charge as a point. VASP's energy of the relaxation that follows is added where an electron leaves, and subtracted where one arrives. A level that takes several electrons at once is the mean of its steps. These levels weren't converged in the cell's size or checked against measurements, and a d or f level can depend strongly on the functional from which G₀W₀ starts.", "host's_gap_eV": 7.62, "levels": {"(+2/+1)": {"r²SCAN's_level_as_percent_of_HSE06's_gap": 18, "G₀W₀'s_level_above_its_valence_band_eV": 1.47, "as_percent_of_its_gap": 19, "steps": [{"from_charge": 2, "to_charge": 1, "G₀W₀'s_level_with_the_atoms_held_eV": 2.33, "r²SCAN's_relaxation_energy_eV": 0.87, "change_in_a_larger_supercell_eV": 0.02}]}}}}, "HSE06": {"method": {"name": "HSE06 supercell at one k-point, with the atoms relaxed from where r²SCAN left them after a search in PBEsol, and also from where the other hybrid did, and corrected for its size, with r²SCAN's changes of energy in a larger supercell of 160 atoms", "program": "Our DFT code, after the semilocal runs in VASP 6.6.1, with our own scripts for the search, the relaxations and the size correction", "known_error": "As it's run here, against 33 measured levels of 4d and 5d metals on a site (21 in Si or Ge), this method was 0.12 eV off on average, or 10% of the gap (32% at worst), and mostly too high, where guessing mid-gap is 26% off. Any that it didn't find in the gap (6) count as at its edge. That passed our mark. The tests of the method as it's run here weren't blind: the calculation, and our rules for which values count, were refined after results on those cases had been seen, though nothing was fitted to them."}, "values": {"host_band_gap_eV": 6.6, "stable_charges": [2, 1, 0, -1, -2, -4], "further_charges_may_be_stable": true, "transition_levels": [{"charges": "+2/+1", "above_valence_band_eV": 0.89, "below_conduction_band_eV": 5.7}, {"charges": "+1/0", "above_valence_band_eV": 2.31, "below_conduction_band_eV": 4.28}, {"charges": "0/-1", "above_valence_band_eV": 4.81, "below_conduction_band_eV": 1.79}, {"charges": "-1/-2", "above_valence_band_eV": 5.51, "below_conduction_band_eV": 1.08}, {"charges": "-2/-4", "above_valence_band_eV": 5.73, "below_conduction_band_eV": 0.87}], "capture_of_a_carrier": {"charge_before": 1, "captures": "electron", "zero_phonon_line_eV": 4.28, "relaxation_energy_eV": 0.92, "mean_phonon_energy_meV": 110, "huang_rhys_factor": 8.4, "classical_barrier_to_nonradiative_capture_eV": 3.08, "emission_peak_if_radiative_eV": 3.36, "emission_width_at_300_K_eV": 0.76}}}, "DD-RSH-CAM": {"method": {"name": "DD-RSH-CAM supercell at one k-point, with the atoms relaxed from where r²SCAN left them after a search in PBEsol, and corrected for its size, with r²SCAN's changes of energy in a larger supercell of 160 atoms", "program": "Our DFT code, after the semilocal runs in VASP 6.6.1, with our own scripts for the search, the relaxations and the size correction", "known_error": "As it's run here, against 31 measured levels of 4d and 5d metals on a site (21 in Si or Ge), this method was 0.17 eV off on average, or 13% of the gap (32% at worst), and mostly too high, where guessing mid-gap is 25% off. Any that it didn't find in the gap (6) count as at its edge. That passed our mark. It gave no value for 2 more. The tests of the method as it's run here weren't blind: the calculation, and our rules for which values count, were refined after results on those cases had been seen, though nothing was fitted to them."}, "values": {"host_band_gap_eV": 8.13, "stable_charges": [2, 1, 0, -1, -4], "further_charges_may_be_stable": true, "transition_levels": [{"charges": "+2/+1", "above_valence_band_eV": 1.55, "below_conduction_band_eV": 6.58}, {"charges": "+1/0", "above_valence_band_eV": 2.96, "below_conduction_band_eV": 5.16}, {"charges": "0/-1", "above_valence_band_eV": 5.65, "below_conduction_band_eV": 2.48}, {"charges": "-1/-4", "above_valence_band_eV": 6.82, "below_conduction_band_eV": 1.31}], "capture_of_a_carrier": {"charge_before": 1, "captures": "electron", "zero_phonon_line_eV": 5.16, "relaxation_energy_eV": 1.0, "mean_phonon_energy_meV": 115, "huang_rhys_factor": 8.6, "classical_barrier_to_nonradiative_capture_eV": 4.36, "emission_peak_if_radiative_eV": 4.17, "emission_width_at_300_K_eV": 0.81}}}}, "agreement": "The functionals r²SCAN, HSE06 and DD-RSH-CAM agree that this defect can turn positive (a donor level) or negative (an acceptor level), but not on its charges: in r²SCAN it is stable at a charge of +2, +1, 0, −1, −2, −3 and −4; in HSE06 at +2, +1, 0, −1, −2 and −4; in DD-RSH-CAM at +2, +1, 0, −1 and −4. A level counts here however deep it is, and needn't dope the crystal. Further charges may be stable in each. Of the levels that can be compared, (+2/+1) differs most: r²SCAN, HSE06 and DD-RSH-CAM put it 18%, 13% and 19% of the way up their gaps, and differ by 6% of the gap. These results aren't independent: the hybrids start from r²SCAN's structures and spins, or from each other's, and try no other charge, and r²SCAN takes HSE06's band edges. At a charge of −4 their spins differ, with a net moment of 2 μB in r²SCAN, 2 μB in HSE06 and 4 μB in DD-RSH-CAM.", "formation_energy_from_the_elements_in_mid_gap": {"about": "The guest comes from its element at 0 K, and any atom that it replaces returns to its own, so no compound limits their chemical potentials. The Fermi level is in the middle of HSE06's gap, and each method has its own lowest charge there. The elements have r²SCAN's structures and magnetic orders in each method, but for weak moments and moves worth under 0.05 eV, and any change that r²SCAN found in a larger supercell is added in each, except as the notes on HSE06 say. Unless it's noted otherwise, the r²SCAN and rev-vdW-DF2 values are VASP's, shifted by our DFT code's difference from it on single points in r²SCAN. The HSE06 value comes from the same code and supercells as its levels, with no dispersion forces. The rev-vdW-DF2 value comes from single points in VASP on r²SCAN's structures and spins, at each charge within 0.5 eV of the lowest in r²SCAN. HSE06's and rev-vdW-DF2's formation energies haven't been checked against measurements. HSE06's value rests on elemental Mo, and a hybrid is poorly suited to a metal with partly filled d bands.", "r²SCAN": {"program": "VASP, shifted towards our DFT code", "charge": 0, "energy_eV": 4.62}, "HSE06": {"program": "our DFT code", "charge": 0, "energy_eV": 4.55, "by_charge_with_fermi_level_at_valence_band_top_eV": {"+2": 1.35, "+1": 2.24, "0": 4.55, "−1": 9.36, "−2": 14.88, "−4": 26.33}}, "rev-vdW-DF2": {"program": "VASP, shifted towards our DFT code", "charge": 0, "energy_eV": 4.76}, "agreement": {"on_the_sign": "they agree", "spread_eV": 0.21, "spread_as_percent_of_the_mean_size": 5}}, "explaining_quantities": {"about": "These are for the first supercell, and the charges that came out stable, except those whose energy is only an estimate. Each functional relaxes from the last one's structure, and stops once it's predicted to gain under 8 meV more (16 in r²SCAN, after its first step), so distances may be a few hundredths of an Å off its own minimum, or still the last one's. One k-point can split bonds that should be equal, by as much as 6% for a soft centre in a narrow gap, and so a splitting of that size doesn't show a real distortion. A guest's move off its site may be false too. Orbitals are Kohn–Sham ones at the supercell's one k-point, which misses the band edges, and count from that functional's own valence-band top with no correction for the cell's charge, so they aren't transition levels. The nearest atoms needn't all be bonded.", "host_band_edges_on_r²SCAN's_structure_with_the_mean_potentials_aligned": {"r²SCAN": {"valence_band_top_eV": 0.0, "conduction_band_bottom_eV": 5.63}, "HSE06": {"valence_band_top_eV": -0.72, "conduction_band_bottom_eV": 5.9}}, "host_static_permittivity_in_r²SCAN_principal_values": [5.4, 6.1, 6.5], "r²SCAN": {"moments_and_shares": "within VASP's atomic spheres", "nearest_atoms_of_the_replaced_atom_Å": {"O": [1.62], "N": [1.72, 1.72, 1.73]}, "by_charge": {"+2": {"no_atom_moved_in_this_functional": true, "nearest_atoms_Å": {"O": [1.78], "N": [1.82, 1.83, 1.83]}, "guest_off_its_site_Å": 0.06, "largest_move_of_a_host_atom_Å": 0.19, "the_cell's_moment_μB": 0, "highest_filled_orbital": {"eV": -0.23, "percent_on_the_guest": 0}, "lowest_empty_orbital": {"eV": 1.43, "percent_on_the_guest": 71}}, "+1": {"nearest_atoms_Å": {"O": [1.83], "N": [1.88, 1.9, 1.9]}, "guest_off_its_site_Å": 0.13, "largest_move_of_a_host_atom_Å": 0.41, "the_cell's_moment_μB": 1, "moment_on_the_guest_μB": 0.82, "highest_filled_orbital": {"eV": 1.17, "percent_on_the_guest": 71}, "lowest_empty_orbital": {"eV": 2.15, "percent_on_the_guest": 72}}, "0": {"nearest_atoms_Å": {"O": [1.87], "N": [1.95, 1.96, 1.99]}, "guest_off_its_site_Å": 0.24, "largest_move_of_a_host_atom_Å": 0.54, "the_cell's_moment_μB": 2, "moment_on_the_guest_μB": 1.62, "highest_filled_orbital": {"eV": 2.01, "percent_on_the_guest": 73}, "lowest_empty_orbital": {"eV": 3.99, "percent_on_the_guest": 84}}, "-1": {"is_settled": false, "nearest_atoms_Å": {"O": [1.98], "N": [2.03, 2.04, 2.05]}, "guest_off_its_site_Å": 0.39, "largest_move_of_a_host_atom_Å": 0.79, "the_cell's_moment_μB": 3, "moment_on_the_guest_μB": 2.4, "highest_filled_orbital": {"eV": 3.49, "percent_on_the_guest": 76}, "lowest_empty_orbital": {"eV": 4.74, "percent_on_the_guest": 75}}, "-2": {"nearest_atoms_Å": {"O": [1.92], "N": [1.99, 2.07, 2.14]}, "guest_off_its_site_Å": 0.52, "largest_move_of_a_host_atom_Å": 1.33, "the_cell's_moment_μB": 2, "moment_on_the_guest_μB": 1.57, "highest_filled_orbital": {"eV": 3.32, "percent_on_the_guest": 69}, "lowest_empty_orbital": {"eV": 4.33, "percent_on_the_guest": 76}}, "-3": {"nearest_atoms_Å": {"O": [1.73], "N": [2.22, 2.23, 2.27]}, "guest_off_its_site_Å": 0.82, "largest_move_of_a_host_atom_Å": 1.72, "the_cell's_moment_μB": 1, "moment_on_the_guest_μB": 0.73, "highest_filled_orbital": {"eV": 3.71, "percent_on_the_guest": 78}, "lowest_empty_orbital": {"eV": 5.06, "percent_on_the_guest": 73}}, "-4": {"nearest_atoms_Å": {"O": [1.99], "N": [2.2, 2.21, 2.24], "Si": [2.36]}, "guest_off_its_site_Å": 0.73, "largest_move_of_a_host_atom_Å": 2.04, "the_cell's_moment_μB": 2, "moment_on_the_guest_μB": 1.58, "highest_filled_orbital": {"eV": 3.89, "percent_on_the_guest": 83}, "lowest_empty_orbital": {"eV": 5.27, "percent_on_the_guest": 76}}}}, "HSE06": {"moments_and_shares": "Hirshfeld's and Voronoi's, in our DFT code", "nearest_atoms_of_the_replaced_atom_Å": {"O": [1.62], "N": [1.72, 1.72, 1.73]}, "by_charge": {"+2": {"nearest_atoms_Å": {"O": [1.78], "N": [1.8, 1.81, 1.82]}, "guest_off_its_site_Å": 0.05, "largest_move_of_a_host_atom_Å": 0.19, "the_cell's_moment_μB": 0, "highest_filled_orbital": {"eV": -0.24, "percent_on_the_guest": 0}, "lowest_empty_orbital": {"eV": 2.47, "percent_on_the_guest": 54}}, "+1": {"nearest_atoms_Å": {"O": [1.81], "N": [1.87, 1.88, 1.88]}, "guest_off_its_site_Å": 0.12, "largest_move_of_a_host_atom_Å": 0.37, "the_cell's_moment_μB": 1, "moment_on_the_guest_μB": 0.76, "highest_filled_orbital": {"eV": 1.03, "percent_on_the_guest": 53}, "lowest_empty_orbital": {"eV": 3.29, "percent_on_the_guest": 54}}, "0": {"nearest_atoms_Å": {"O": [1.84], "N": [1.93, 1.94, 1.98]}, "guest_off_its_site_Å": 0.23, "largest_move_of_a_host_atom_Å": 0.5, "the_cell's_moment_μB": 2, "moment_on_the_guest_μB": 1.53, "highest_filled_orbital": {"eV": 1.94, "percent_on_the_guest": 54}, "lowest_empty_orbital": {"eV": 5.09, "percent_on_the_guest": 63}}, "-1": {"nearest_atoms_Å": {"O": [1.96], "N": [2.01, 2.03, 2.04]}, "guest_off_its_site_Å": 0.37, "largest_move_of_a_host_atom_Å": 0.74, "the_cell's_moment_μB": 3, "moment_on_the_guest_μB": 2.33, "highest_filled_orbital": {"eV": 3.53, "percent_on_the_guest": 57}, "lowest_empty_orbital": {"eV": 5.91, "percent_on_the_guest": 52}}, "-2": {"nearest_atoms_Å": {"O": [1.89], "N": [1.98, 2.07, 2.13]}, "guest_off_its_site_Å": 0.53, "largest_move_of_a_host_atom_Å": 1.3, "the_cell's_moment_μB": 2, "moment_on_the_guest_μB": 1.53, "highest_filled_orbital": {"eV": 3.33, "percent_on_the_guest": 47}, "lowest_empty_orbital": {"eV": 5.41, "percent_on_the_guest": 52}}, "-4": {"nearest_atoms_Å": {"O": [1.99], "N": [2.2, 2.2, 2.22], "Si": [2.38]}, "guest_off_its_site_Å": 0.72, "largest_move_of_a_host_atom_Å": 2.04, "the_cell's_moment_μB": 2, "moment_on_the_guest_μB": 1.57, "highest_filled_orbital": {"eV": 4.06, "percent_on_the_guest": 61}, "lowest_empty_orbital": {"eV": 6.39, "percent_on_the_guest": 47}}}}, "DD-RSH-CAM": {"moments_and_shares": "Hirshfeld's and Voronoi's, in our DFT code", "nearest_atoms_of_the_replaced_atom_Å": {"O": [1.61], "N": [1.72, 1.72, 1.73]}, "by_charge": {"+2": {"nearest_atoms_Å": {"O": [1.77], "N": [1.79, 1.81, 1.81]}, "guest_off_its_site_Å": 0.05, "largest_move_of_a_host_atom_Å": 0.19, "the_cell's_moment_μB": 0, "highest_filled_orbital": {"eV": -0.26, "percent_on_the_guest": 0}, "lowest_empty_orbital": {"eV": 4.14, "percent_on_the_guest": 54}}, "+1": {"nearest_atoms_Å": {"O": [1.8], "N": [1.86, 1.87, 1.88]}, "guest_off_its_site_Å": 0.11, "largest_move_of_a_host_atom_Å": 0.36, "the_cell's_moment_μB": 1, "moment_on_the_guest_μB": 0.78, "highest_filled_orbital": {"eV": 0.71, "percent_on_the_guest": 47}, "lowest_empty_orbital": {"eV": 4.95, "percent_on_the_guest": 55}}, "0": {"nearest_atoms_Å": {"O": [1.83], "N": [1.92, 1.94, 1.97]}, "guest_off_its_site_Å": 0.22, "largest_move_of_a_host_atom_Å": 0.49, "the_cell's_moment_μB": 2, "moment_on_the_guest_μB": 1.57, "highest_filled_orbital": {"eV": 1.63, "percent_on_the_guest": 49}, "lowest_empty_orbital": {"eV": 7.06, "percent_on_the_guest": 60}}, "-1": {"nearest_atoms_Å": {"O": [1.96], "N": [2.03, 2.03, 2.05]}, "guest_off_its_site_Å": 0.36, "largest_move_of_a_host_atom_Å": 0.74, "the_cell's_moment_μB": 3, "moment_on_the_guest_μB": 2.4, "highest_filled_orbital": {"eV": 3.19, "percent_on_the_guest": 56}, "lowest_empty_orbital": {"eV": 7.74, "percent_on_the_guest": 53}}, "-4": {"nearest_atoms_Å": {"O": [2.08], "N": [2.19, 2.19, 2.4], "Si": [2.48]}, "guest_off_its_site_Å": 0.77, "largest_move_of_a_host_atom_Å": 2.15, "the_cell's_moment_μB": 4, "moment_on_the_guest_μB": 3.18, "highest_filled_orbital": {"eV": 4.23, "percent_on_the_guest": 62}, "lowest_empty_orbital": {"eV": 8.11, "percent_on_the_guest": 38}}}}}, "structure": {"host": {"relaxed_in": "r²SCAN", "relaxed_by": "our DFT code", "cell": {"a": 8.885, "b": 5.501, "c": 4.856}, "sites": [["Si", "8b", 0.1768, 0.1507, 0], ["O", "4a", 0, 0.2111, 0.0515], ["N", "8b", 0.2182, 0.1241, 0.6551]], "starting_structure": "a measured one from the Crystallography Open Database"}, "defect_in_r²SCAN": {"supercell_vectors_Å": [[8.885, -5.501, 0.0], [-8.885, -5.501, 0.0], [0.0, -5.501, -9.712]], "the_16_nearest_atoms_from_the_guest_by_charge_Å": {"+2": [["O", -1.72, 0.36, 0.3], ["N", 0.46, -0.23, -1.74], ["N", 0.39, -1.59, 0.81], ["N", 1.03, 1.25, 0.85], ["Si", 1.4, 1.09, -2.47], ["Si", -0.02, -1.79, -2.46], ["Si", 0.0, -1.72, 2.54], ["Si", 1.38, 1.05, 2.56], ["Si", 1.35, 2.79, 0.01], ["N", 0.91, 2.52, -1.63], ["Si", 1.34, -2.88, 0.0], ["N", 0.38, -0.19, 3.21], ["O", -1.57, -1.94, -2.08], ["Si", -3.33, -0.04, 0.04], ["N", 0.9, -2.98, -1.65], ["O", 2.92, 0.71, -2.12]], "+1": [["O", -1.74, 0.54, 0.17], ["N", 0.47, -0.27, -1.8], ["N", 1.21, 1.22, 0.8], ["N", 0.44, -1.69, 0.76], ["Si", 0.07, -1.78, 2.46], ["Si", 1.43, 1.01, -2.49], ["Si", 1.46, 1.01, 2.5], ["Si", 0.05, -1.82, -2.49], ["Si", 1.46, 2.73, -0.03], ["N", 1.0, 2.47, -1.68], ["N", 0.46, -0.24, 3.15], ["Si", 1.39, -2.9, -0.04], ["Si", -3.27, -0.07, -0.02], ["O", -1.51, -2.03, -2.16], ["N", 0.96, -3.03, -1.7], ["O", -1.5, -2.06, 2.68]], "0": [["O", -1.75, 0.56, 0.34], ["N", 1.34, 1.15, 0.82], ["N", 0.64, -0.36, -1.81], ["N", 0.45, -1.78, 0.78], ["Si", 1.53, 0.92, -2.47], ["Si", 0.16, -1.83, 2.45], ["Si", 1.56, 2.64, 0.0], ["Si", 1.57, 0.93, 2.49], ["Si", 0.18, -1.86, -2.47], ["N", 1.09, 2.4, -1.65], ["Si", -3.2, -0.1, 0.03], ["N", 0.58, -0.31, 3.17], ["Si", 1.42, -2.93, -0.01], ["O", -1.4, -2.07, -2.16], ["N", 1.04, -3.11, -1.68], ["O", -1.41, -2.09, 2.76]], "-1, not settled": [["O", -1.63, 0.83, 0.78], ["N", 0.56, -1.76, 0.85], ["N", 1.39, 1.21, 0.87], ["N", 1.03, -0.32, -1.75], ["O", -1.15, -1.85, -2.02], ["Si", 0.45, -1.74, -2.38], ["Si", -2.98, 0.14, 0.23], ["Si", 0.32, -1.73, 2.51], ["Si", 1.77, 1.01, -2.37], ["Si", 1.7, 2.66, 0.09], ["Si", 1.7, 1.01, 2.5], ["N", 1.28, 2.49, -1.59], ["Si", 1.6, -2.82, 0.08], ["N", 0.8, -0.24, 3.27], ["N", -3.14, -0.08, -1.49], ["N", -3.18, -1.45, 0.9]], "-2": [["O", -1.36, 1.36, -0.07], ["N", 0.84, -0.43, -1.76], ["N", 1.48, 1.13, 0.9], ["N", 0.78, -1.82, 0.82], ["Si", -2.43, -0.05, 0.08], ["Si", 1.76, 0.85, -2.37], ["Si", 1.78, 2.55, 0.08], ["Si", 0.47, -1.93, -2.39], ["Si", 0.46, -1.87, 2.46], ["N", 1.38, 2.37, -1.61], ["Si", 1.79, 0.88, 2.51], ["O", -1.11, -2.29, -2.19], ["N", 0.87, -0.38, 3.26], ["N", -3.0, -0.34, -1.6], ["Si", 1.74, -2.96, 0.08], ["N", -3.07, -1.67, 0.85]], "-3": [["O", -0.78, 1.49, 0.4], ["N", 0.84, -0.57, -1.97], ["N", 2.0, 0.84, 0.55], ["N", 0.92, -2.0, 0.53], ["Si", -2.34, -0.55, -0.24], ["Si", 1.99, 0.63, 2.18], ["Si", 0.61, -2.09, 2.16], ["Si", 2.02, 2.31, -0.22], ["N", 1.04, -0.61, 2.97], ["Si", 1.84, 0.6, -2.61], ["N", 1.58, 2.17, -1.9], ["Si", 0.57, -2.07, -2.63], ["N", -2.85, -2.1, 0.53], ["N", -3.51, 0.65, 0.49], ["N", -3.03, -0.75, -1.92], ["Si", 1.85, -3.17, -0.21]], "-4": [["O", -0.58, 1.5, 1.18], ["N", 0.82, -0.53, -1.98], ["N", 0.85, -1.98, 0.5], ["N", 1.99, 0.89, 0.51], ["Si", -2.31, -0.41, -0.26], ["Si", 1.95, 0.66, 2.15], ["Si", 0.57, -2.07, 2.14], ["Si", 1.98, 2.35, -0.27], ["N", 1.01, -0.59, 2.93], ["Si", 1.78, 0.65, -2.66], ["N", 1.52, 2.2, -1.94], ["Si", 0.21, 2.78, 1.86], ["Si", 0.52, -2.01, -2.67], ["N", -2.92, -1.96, 0.5], ["Si", 1.79, -3.13, -0.24], ["N", -3.51, 0.79, 0.47]]}}}, "notes": {"on all the methods": ["Charges from +2 to −4 were calculated, in a supercell of 80 atoms whose images lie 10.4 Å apart. There, at one mean-value k-point, away from Γ, VASP relaxed 117 defect structures with PBEsol, and then, with r²SCAN, the best at each charge that the defect held. A relaxation stops, often at its first step in the second functional, once it is predicted to gain under 4 meV more in the first or 8 meV in the second (16 after its first step), and that gain is counted. One that runs out of steps may have up to 50 meV left. The size correction (after Kumagai and Oba) uses a static permittivity of 5.4 to 6.5 by axis. Of the structures in PBEsol, 48 began from random distortions, at charges of +2, +1, 0, −1, −2 and −3. Where PBEsol left other forms near the best there, the lowest few were relaxed in r²SCAN too. Last, nine in PBEsol began from the best structure of a nearby charge, which led to a lower state at a charge of −4. That stage, with its finds carried to nearby charges, lowered the first supercell's own state by 0.25 eV at −1 and 0.86 eV at −4.", "Only the nearest neighbours are listed, so longer bonds may be left out.", "Every value leaves out spin–orbit coupling, which in r²SCAN hardly changes the host's gap.", "The host was relaxed with its symmetry kept. On a coarser k-mesh that both codes took, VASP's gap with the supercell's PAW files differs from our DFT code's in HSE06 by +0.005 eV (+0.1%), and in DD-RSH-CAM by +0.015 eV (+0.2%).", "DD-RSH-CAM's share of exact exchange comes from the electronic permittivity in r²SCAN, and wasn't made self-consistent. Fitted to the screening in the random-phase approximation on r²SCAN's bands, its inverse range is 1.41 Å⁻¹.", "The search can still miss a lower structure. In 91 settled defects of a random sample, twelve further random starting structures at each charge that they held lowered the least energy at some Fermi level by over 0.1 eV in 11, in r²SCAN's first supercell. The median of those falls was 0.4 eV (17% of the gap), and the largest 1.9 eV. Counting unstable charges too, 27 of 424 states fell by over 0.1 eV. This record's values include no such further random structures.", "At a charge of −1, the search's last stage replaced its earlier state, for a gain of under 0.5 eV. That earlier state could still be the lower in a larger supercell or a hybrid.", "To scale any error here, 0.1 eV is 1.5% of this crystal's gap in HSE06. The tests and other runs of ours that the methods' notes cite mostly used earlier builds of the programs."], "on r²SCAN": ["Aligned by the mean electrostatic potential, HSE06's valence-band top lies 0.72 eV below r²SCAN's, and its conduction-band bottom 0.27 eV above r²SCAN's, whose gap is 5.63 eV with the supercell's settings. Unless it is said below, a deep level stays put while those edges move, so its depth changes by that edge's shift.", "With r²SCAN, VASP also relaxed the states that are stable or nearly so in a larger supercell, of 160 atoms whose images lie 13.2 Å apart, and corrected them likewise. That changed their energies by −0.06 eV at +2, −0.04 eV at +1, −0.04 eV at 0, −0.01 eV at −1, −0.09 eV at −2, −0.20 eV at −3 and −0.64 eV at −4. The results include those changes, while the structures and the relaxation that follows a capture are the first cell's. Any other charge takes the change of the nearest one that was repeated. Counting from the valence-band top, the first cell alone gave (+2/+1) at 1.15 eV; (+1/0) at 2.54 eV; (0/−1) at 4.94 eV; (−1/−2) at 5.48 eV; (−2/−3) at 5.91 eV; (−3/−4) at 6.26 eV. A still larger cell might move (−2/−3) and (−3/−4) by up to as much again, either way. For the charge −4 the larger cell seems to have fallen into a lower form. Relaxed again in r²SCAN from HSE06's structure, the first cell reaches a like one, 0.15 eV below its earlier state. So at that charge r²SCAN's structure, orbitals and any capture are that form's, as are any single points on it, while its energy is still the larger cell's.", "At a charge of +2, it has 1 O at 1.78 Å and 3 N at 1.83 Å, where Si had 1 O at 1.62 Å and 3 N at 1.72 Å. At a charge of +1, with one unpaired electron and 88% of the atoms' spin on one Mo, it has 1 O at 1.83 Å and 3 N at 1.89 Å, where Si had 1 O at 1.62 Å and 3 N at 1.72 Å. At a charge of 0, with two unpaired electrons and 90% of the atoms' spin on one Mo, it has 1 O at 1.87 Å and 3 N at 1.95 to 1.99 Å, where Si had 1 O at 1.62 Å and 3 N at 1.72 Å. At a charge of −1, with three unpaired electrons and 91% of the atoms' spin on one Mo, it has 1 O at 1.98 Å and 3 N at 2.04 Å, where Si had 1 O at 1.62 Å and 3 N at 1.72 Å, and lies 0.4 Å off the site, and one O atom has moved 0.8 Å away from the defect's site. At a charge of −2, with two unpaired electrons and 91% of the atoms' spin on one Mo, it has 1 O at 1.92 Å and 3 N at 1.99 to 2.14 Å, where Si had 1 O at 1.62 Å and 3 N at 1.72 Å, and lies 0.5 Å off the site, and one O atom has moved 1.3 Å off its site.", "At a charge of +1 the defect can capture an electron from the conduction-band bottom, which frees 4.07 eV. The atoms then move, by 1.8 amu^½ Å in mass-weighted distance, and give 0.81 eV to phonons, so the emission peaks at 3.26 eV. Of that relaxation, 0.29 eV is the correction for the cell's size, mostly for the ions' polarisation beyond it. The motion and its forces are only those within the cell. By the forces that set off that motion, the phonons' mean energy is 104 meV, and so the Huang–Rhys factor is 7.8. That makes the band 0.68 eV wide at half its height in the cold, and 0.70 eV at 300 K. The two states' parabolas cross 3.3 eV up, which is the classical barrier to capture without light. Any error in HSE06's gap passes into these energies. Stiff modes rule the phonons' mean energy, so the Huang–Rhys factor is a lower bound. This isn't the light of a transition within Mo's own d or f shells, which wasn't calculated. The electron is taken from its band's edge, though by this method it first traps itself in this crystal, by perhaps 0.17 eV, which would lower the zero-phonon line by as much. In our tests of an earlier version of this method in GaN, emission peaks were 0.15 to 0.9 eV too low, or 4 to 26% of its gap.", "Where Mo has a partly filled d or f shell, its levels are less sure, since r²SCAN misplaces such a shell. The spin isn't settled, since in the first supercell, with one unpaired electron the charge of −1 lies only about 0.05 eV higher than with three. The search stops at a charge of −4, though the defect may have room for more electrons. So a level may be missing, and the formation energy too high where the Fermi level is high.", "N₂ and O₂ are taken as no richer than at 1000 K and 1 bar, and all else is at 0 K. With the Fermi level less than 0.31 eV above the valence-band top, or less than 0.35 eV below the conduction-band bottom, its energy is below zero, so it would form until it had pushed the Fermi level back.", "The size correction reaches 4.2 eV in the first supercell, so the energy at a charge of −3 and −4 is less sure. The charge −3 is stable by only 0.01 eV, which is within this method's error, so it may not be stable at all. Its structure at a charge of −3 and −4 isn't described here, and may differ by bonds that are broken or made. HSE06 often makes so wide a gap too narrow, by a few tenths of an eV or, in the widest, by over 2 eV, so levels may lie further from one edge or both than is given, and one just inside the true gap may be missed. The edges' error also passes into the formation energies of charged states, and of those with a shallow or localised carrier.", "The chemical potentials rest on energies at 0 K in r²SCAN, by our DFT code, of the elements, the host and any competing phases, each relaxed within its symmetry and searched for lower magnetic states in small cells. Those phases were picked from lists of known and predicted crystals by earlier calculations and learned potentials' estimates, so one may have been missed. Unmeasured cells that seem to be only the host with a little of the guest weren't counted.", "The formation energy depends only on the difference between the two chemical potentials, and other pairs may give the same.", "The potentials depend on a compound of which our lists have no measured structure. If it isn't really so stable, the defect would usually cost less."], "on HSE06": ["Our DFT code then relaxed the perfect cell and ten of the defect's structures in HSE06, on the same lattice. The perfect cell's atoms hardly moved. The valence-band top and the gap of 6.60 eV are HSE06's by our DFT code for the crystal's own cell, whose atoms were relaxed likewise, but on a k-mesh and with its symmetry kept. That narrowed the gap by 0.02 eV.", "At each structure's end our DFT code searched for a lower electronic state, with the net spin free. The atoms were held in that search, so it can miss a state that is lower only once they have moved. For the states that count it found none more than 0.03 eV lower.", "At a charge of −4 the defect was also relaxed from the structure and spin that it has in DD-RSH-CAM, which gave no clearly lower state that it holds tightly.", "With r²SCAN, VASP also relaxed the states that are stable or nearly so in a larger supercell, of 160 atoms whose images lie 13.2 Å apart, and corrected them likewise. That changed their energies by −0.06 eV at +2, −0.04 eV at +1, −0.04 eV at 0, −0.01 eV at −1, −0.09 eV at −2, −0.20 eV at −3 and −0.64 eV at −4. HSE06 wasn't run in that cell, and its energies at those charges are given the same changes. A still larger cell might move a level by up to as much again, either way. Any other charge takes the change of the nearest one that was repeated. An exception is a charge of −4, where HSE06's energy is changed by −0.49 eV instead. There the larger cell seems to have fallen into a lower form that HSE06's cell already has, and whose gain would otherwise count twice. Relaxed in r²SCAN from HSE06's structure, and corrected likewise, the first cell too ends below its earlier energy, by at least the part that is left out.", "As the Fermi level rises through the gap, the defect's charge goes from +2 to +1, then 0, then −1, then −2, then −4. (+2/+1) lies 0.89 eV above the valence-band top and 5.70 eV below the conduction-band bottom. (+1/0) lies 2.31 eV above the valence-band top and 4.28 eV below the conduction-band bottom. (0/−1) lies 4.81 eV above the valence-band top and 1.79 eV below the conduction-band bottom. (−1/−2) lies 5.51 eV above the valence-band top and 1.08 eV below the conduction-band bottom. (−2/−4) lies 5.73 eV above the valence-band top and 0.87 eV below the conduction-band bottom. It takes more than one electron at once, but there the charge −3 lies 0.07 eV higher, so near that a negative U isn't shown.", "Counting from the valence-band top, the study from r²SCAN's energies, in HSE06's gap of 6.62 eV on r²SCAN's structure, has (+2/+1) at 1.17 eV; (+1/0) at 2.54 eV; (0/−1) at 4.97 eV; (−1/−2) at 5.40 eV; (−2/−3) at 5.79 eV; (−3/−4) at 5.82 eV.", "At a charge of +2, it has 1 O at 1.78 Å and 3 N at 1.81 Å, where Si had 1 O at 1.62 Å and 3 N at 1.72 Å. At a charge of +1, with one unpaired electron and 76% of the atoms' spin on one Mo, it has 1 O at 1.81 Å and 3 N at 1.88 Å, where Si had 1 O at 1.62 Å and 3 N at 1.72 Å. At a charge of 0, with two unpaired electrons and 77% of the atoms' spin on one Mo, it has 1 O at 1.84 Å and 3 N at 1.93 to 1.98 Å, where Si had 1 O at 1.62 Å and 3 N at 1.72 Å. At a charge of −1, with three unpaired electrons and 78% of the atoms' spin on one Mo, it has 1 O at 1.96 Å and 3 N at 2.03 Å, where Si had 1 O at 1.62 Å and 3 N at 1.72 Å, and lies 0.4 Å off the site, and one O atom has moved 0.7 Å away from the defect's site. At a charge of −2, with two unpaired electrons and 76% of the atoms' spin on one Mo, it has 1 O at 1.89 Å and 3 N at 1.98 to 2.13 Å, where Si had 1 O at 1.62 Å and 3 N at 1.72 Å, and lies 0.5 Å off the site, and one O atom has moved 1.3 Å off its site.", "The defect's own relaxation in HSE06 gained 0.01 eV at +2, 0.03 eV at +1, 0.03 eV at 0, 0.02 eV at −1, 0.02 eV at −2, 0.01 eV at −3 and 0.10 eV at −4.", "At a charge of +1 the defect can capture an electron from the conduction-band bottom, which frees 4.28 eV. The atoms then move, by 1.8 amu^½ Å in mass-weighted distance, and give 0.92 eV to phonons, so the emission peaks at 3.36 eV. Of that relaxation, 0.29 eV is the correction for the cell's size, mostly for the ions' polarisation beyond it. The motion and its forces are only those within the cell. By the forces that set off that motion, the phonons' mean energy is 110 meV, and so the Huang–Rhys factor is 8.4. That makes the band 0.75 eV wide at half its height in the cold, and 0.76 eV at 300 K. The two states' parabolas cross 3.1 eV up, which is the classical barrier to capture without light. Any error in HSE06's gap passes into these energies. Stiff modes rule the phonons' mean energy, so the Huang–Rhys factor is a lower bound. This isn't the light of a transition within Mo's own d or f shells, which wasn't calculated. This hybrid's light, as it's calculated here, wasn't checked against measurement.", "Where Mo has a partly filled d or f shell, its levels are less sure, since its starting structures and spins come from semilocal functionals, and a hybrid too can misplace such a shell. The search stops at a charge of −4, though the defect may have room for more electrons. So a level may be missing where the Fermi level is high.", "HSE06 often makes so wide a gap too narrow, by a few tenths of an eV or, in the widest, by over 2 eV, so levels may lie further from one edge or both than is given, and one just inside the true gap may be missed."], "on DD-RSH-CAM": ["Our DFT code then relaxed the perfect cell and nine of the defect's structures in DD-RSH-CAM, on the same lattice. The perfect cell's atoms moved by up to 0.09 Å, which gained 0.27 eV, and the defect's structures were given the same moves beforehand. The valence-band top and the gap of 8.13 eV are DD-RSH-CAM's by our DFT code for the crystal's own cell, whose atoms were relaxed likewise, but on a k-mesh and with its symmetry kept. That narrowed the gap by 0.09 eV. DD-RSH-CAM's share of exact exchange falls from 100% at short range to 31% at long range, which is the inverse of the crystal's electronic permittivity, and is half way between at 0.3 Å.", "At each structure's end our DFT code searched for a lower electronic state, with the net spin free. The atoms were held in that search, so it can miss a state that is lower only once they have moved. For the states that count it found none more than 0.03 eV lower.", "With r²SCAN, VASP also relaxed the states that are stable or nearly so in a larger supercell, of 160 atoms whose images lie 13.2 Å apart, and corrected them likewise. That changed their energies by −0.06 eV at +2, −0.04 eV at +1, −0.04 eV at 0, −0.01 eV at −1, −0.09 eV at −2, −0.20 eV at −3 and −0.64 eV at −4. DD-RSH-CAM wasn't run in that cell, and its energies at those charges are given the same changes. A still larger cell might move a level by up to as much again, either way. Any other charge takes the change of the nearest one that was repeated.", "As the Fermi level rises through the gap, the defect's charge goes from +2 to +1, then 0, then −1, then −4. (+2/+1) lies 1.55 eV above the valence-band top and 6.58 eV below the conduction-band bottom. (+1/0) lies 2.96 eV above the valence-band top and 5.16 eV below the conduction-band bottom. (0/−1) lies 5.65 eV above the valence-band top and 2.48 eV below the conduction-band bottom. (−1/−4) lies 6.82 eV above the valence-band top and 1.31 eV below the conduction-band bottom. It takes more than one electron at once (negative U), and there the charge −2 lies 0.32 eV higher and −3 lies 0.63 eV higher.", "Counting from the valence-band top, the study from r²SCAN's energies, in HSE06's gap of 6.6 eV, has (+2/+1) at 1.17 eV; (+1/0) at 2.54 eV; (0/−1) at 4.97 eV; (−1/−2) at 5.40 eV; (−2/−3) at 5.79 eV; (−3/−4) at 5.82 eV. That puts (+2/+1) 5.45 eV, (+1/0) 4.07 eV, (0/−1) 1.65 eV, (−1/−2) 1.22 eV, (−2/−3) 0.82 eV and (−3/−4) 0.79 eV below HSE06's conduction-band bottom.", "At a charge of +2, it has 1 O at 1.77 Å and 3 N at 1.80 Å, where Si had 1 O at 1.61 Å and 3 N at 1.72 Å. At a charge of +1, with one unpaired electron and 78% of the atoms' spin on one Mo, it has 1 O at 1.80 Å and 3 N at 1.87 Å, where Si had 1 O at 1.61 Å and 3 N at 1.72 Å. At a charge of 0, with two unpaired electrons and 78% of the atoms' spin on one Mo, it has 1 O at 1.83 Å and 3 N at 1.92 to 1.97 Å, where Si had 1 O at 1.61 Å and 3 N at 1.72 Å. At a charge of −1, with three unpaired electrons and 80% of the atoms' spin on one Mo, it has 1 O at 1.96 Å and 3 N at 2.03 to 2.05 Å, where Si had 1 O at 1.61 Å and 3 N at 1.72 Å, and lies 0.4 Å off the site, and one O atom has moved 0.7 Å away from the defect's site. At a charge of −4, with four unpaired electrons and 80% of the atoms' spin on one Mo, it has 1 O at 2.08 Å, 3 N at 2.19 to 2.40 Å and 1 Si at 2.48 Å, where Si had 1 O at 1.61 Å and 3 N at 1.72 Å, and lies 0.8 Å off the site, and one O atom has moved 2.1 Å off its site.", "The defect's own relaxation in DD-RSH-CAM gained 0.04 eV at +2, 0.05 eV at +1, 0.04 eV at 0, 0.10 eV at −1, 0.08 eV at −2, 0.07 eV at −3 and 0.42 eV at −4.", "At a charge of +1 the defect can capture an electron from the conduction-band bottom, which frees 5.16 eV. The atoms then move, by 1.8 amu^½ Å in mass-weighted distance, and give 1.00 eV to phonons, so the emission peaks at 4.17 eV. Of that relaxation, 0.30 eV is the correction for the cell's size, mostly for the ions' polarisation beyond it. The motion and its forces are only those within the cell. By the forces that set off that motion, the phonons' mean energy is 115 meV, and so the Huang–Rhys factor is 8.6. That makes the band 0.80 eV wide at half its height in the cold, and 0.81 eV at 300 K. The two states' parabolas cross 4.4 eV up, which is the classical barrier to capture without light. Any error in DD-RSH-CAM's gap passes into these energies. Stiff modes rule the phonons' mean energy, so the Huang–Rhys factor is a lower bound. This isn't the light of a transition within Mo's own d or f shells, which wasn't calculated. This hybrid's light, as it's calculated here, wasn't checked against measurement.", "Where Mo has a partly filled d or f shell, its levels are less sure, since its starting structures and spins come from semilocal functionals, and a hybrid too can misplace such a shell. The search stops at a charge of −4, though the defect may have room for more electrons. So a level may be missing where the Fermi level is high.", "In our tests on oxides of Zn, Cd or main-group metals, DD-RSH-CAM's gap was usually wider than the measured one, in nine of them by 0.7 eV on average. So this gap may be too wide, and levels may lie nearer one edge or both than is given."]}, "run_times": ["HSE06 single point, with a search for lower states, in our DFT code, 2 runs (80 atoms): 199 to 345 s each on 8 vCPUs (AMD EPYC, Intel Xeon).", "HSE06 relaxation, with a search for lower states, in our DFT code, 11 runs (80 atoms): 94 to 1,739 s each on 8 vCPUs (AMD EPYC, Intel Xeon).", "HSE06 band edges of the host in our DFT code (10 atoms): 11 s on 16 vCPUs (AMD EPYC).", "HSE06 relaxation of the host's own cell in our DFT code (10 atoms): 100 s on 8 vCPUs (Intel Xeon).", "HSE06 band edges of the host in our DFT code (10 atoms): 27 s on 8 vCPUs (Intel Xeon).", "DD-RSH-CAM single point, with a search for lower states, in our DFT code, 2 runs (80 atoms): 254 to 431 s each on 8 vCPUs (AMD EPYC).", "DD-RSH-CAM relaxation, with a search for lower states, in our DFT code, 10 runs (80 atoms): 207 to 5,002 s each on 8 vCPUs (AMD EPYC, Intel Xeon).", "DD-RSH-CAM band edges of the host in our DFT code (10 atoms): 16 s on 16 vCPUs (AMD EPYC).", "DD-RSH-CAM relaxation of the host's own cell in our DFT code (10 atoms): 52 s on 8 vCPUs (AMD EPYC).", "DD-RSH-CAM band edges of the host in our DFT code (10 atoms): 79 s on 8 vCPUs (Intel Xeon).", "HSE06 single point of a reference in our DFT code, 2 runs (1 to 2 atoms): 11 to 21 s each on 8 vCPUs (AMD EPYC).", "r²SCAN single point, with a search for lower states, in our DFT code, 8 runs (80 atoms): 37 to 134 s each on 8 vCPUs (AMD EPYC, Intel Xeon).", "r²SCAN single point of a reference in our DFT code, 2 runs (1 to 2 atoms): 3 to 4 s each on 8 vCPUs (AMD EPYC).", "G₀W₀ of the host in our DFT code (10 atoms): 10 s on 16 vCPUs (AMD EPYC).", "G₀W₀ of a doped supercell in our DFT code (80 atoms): 35 s on 16 vCPUs (AMD EPYC)."]}